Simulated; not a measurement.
{"formula": "Zn2TeS", "space_group": "Cm", "property": "relaxed structure and formation energy", "method": {"name": "r²SCAN", "program": "dft", "known_error": "On compounds other than oxides and halides in our tests, it missed measured formation enthalpies by 0.06 eV per atom and volumes by 1.6% on average. Its competing phases and elements may have used any of our builds. Put on one zero, their energies agreed within 0.13 meV per atom in nine of ten, but about one magnetic run in fifty ended in another state."}, "notes": ["A learned potential took the relaxation's first steps, and DFT finished it. No distortion of lower symmetry was looked for, except any that an order of spins or orbitals brings, so the crystal may be unstable against one.", "The values with spin–orbit coupling rest on a further run, with no atom moved. All the others leave it out.", "The hull is built from a list of measured and predicted phases of these elements, in the same method. Most of those were relaxed by a learned potential and then loosely by DFT, which in a few left the potential's cell as it was.", "A label such as Zn1 counts that element's sites, in the structure's order.", "The formation energy is relative to hcp Zn, trigonal Te and orthorhombic S₈.", "Our list of phases has no other structure of this formula, so none was compared.", "The gap in r²SCAN is typically 20 to 30% too narrow, by our tests."], "structure": {"cell": {"a": 13.464, "b": 4.078, "c": 7.037, "beta": 100.39}, "sites": [["Zn", "2a", 0, 0, 0], ["Zn", "2a", 0.2278, 0, 0.748], ["Zn", "2a", 0.4718, 0, 0.4433], ["Zn", "2a", 0.7437, 0, 0.2031], ["Te", "2a", 0.4256, 0, 0.7915], ["Te", "2a", 0.6692, 0, 0.5256], ["S", "2a", 0.1784, 0, 0.0482], ["S", "2a", 0.921, 0, 0.275]], "relaxed_in": "r²SCAN", "before_relaxation": {"source": "a calculated one from the Alexandria database", "space_group": "Cm", "cell": {"a": 13.596, "b": 4.119, "c": 7.115, "beta": 100.31}, "sites": [["Zn", "2a", 0, 0, 0], ["Zn", "2a", 0.2281, 0, 0.7498], ["Zn", "2a", 0.4728, 0, 0.4448], ["Zn", "2a", 0.7443, 0, 0.2054], ["Te", "2a", 0.4258, 0, 0.7921], ["Te", "2a", 0.6699, 0, 0.5276], ["S", "2a", 0.1786, 0, 0.0499], ["S", "2a", 0.9217, 0, 0.2761]]}}, "values": {"formation_energy_eV_per_atom": -0.725, "energy_above_hull_meV_per_atom": 50, "cohesive_energy_eV_per_atom": 2.77, "band_gap_eV": 1.62, "gap_is_direct": true, "least_direct_gap_eV": 1.62, "density_g_per_cm3": 5.08, "volume_Å3_per_atom": 23.75, "magnetic_order": "none", "formation_energy_with_spin_orbit_eV_per_atom": -0.72, "band_gap_with_spin_orbit_eV": 1.52, "least_direct_gap_with_spin_orbit_eV": 1.52, "dimensions_of_bonding": 3, "is_polar": true, "nearest_neighbours_Å": {"Zn–S": 2.33, "Zn–Te": 2.6}, "neighbours": {"Zn1 and Zn3": "2 S at 2.36 to 2.39 Å and 2 Te at 2.60 to 2.63 Å [ZnS₂Te₂ tetrahedron, angles 101 to 118°]", "Zn2": "1 S at 2.33 Å and 3 Te (2 at 2.60 and 1 at 2.62 Å) [ZnSTe₃ tetrahedron, angles 103 to 116°]", "Zn4": "3 S (1 at 2.35 and 2 at 2.40 Å) and 1 Te at 2.64 Å [ZnS₃Te tetrahedron, angles 103 to 116°]", "Te1 and Te2": "4 Zn at 2.60 to 2.64 Å", "S1 and S2": "4 Zn at 2.33 to 2.40 Å"}, "shortest_distances_of_other_pairs_Å": {"Zn–Zn": 3.77}, "lowest_mixture_of_other_formulas": [{"formula": "ZnS", "space_group": "F-43m", "share_of_atoms": 0.5, "formation_energy_eV_per_atom": -0.982, "structure_is_from": "the Materials Project"}, {"formula": "ZnTe", "space_group": "F-43m", "share_of_atoms": 0.5, "formation_energy_eV_per_atom": -0.568, "structure_is_from": "the Materials Project"}], "energy_above_that_mixture_meV_per_atom": 50}, "measured": ["Measured on ZnS0.5Te0.5 (alloy): band gap 2.36 eV."], "notes_on_the_results": {"notes": ["Through their 2 Te and 2 S, Zn1 and Zn3 each share corners with 12 Zn (Zn–S/Te–Zn 103 to 117°). Through its 3 Te and 1 S, Zn2 shares corners with 12 Zn (Zn–S/Te–Zn 103 to 113°). Through its 1 Te and 3 S, Zn4 shares corners with 12 Zn (Zn–S/Te–Zn 106 to 116°).", "No moments survive from a start with parallel spins.", "The band gap is direct, at Γ."]}, "run_times": {"relaxation_and_ground_state": ["The learned potential PET-MAD, first guess at the structure, which DFT may not use (8 atoms): 9 s on 4 vCPUs (Intel Xeon).", "r²SCAN single point, 3 runs (8 atoms): from 7 s (36 k-points) to 34 s (60 k-points, spin-polarised) on 4 vCPUs (AMD EPYC), summing to 53 s.", "r²SCAN relaxation (8 atoms, 60 k-points, 4 steps): 15 s on 4 vCPUs (Intel Xeon 6975P-C).", "r²SCAN single point with band energies, 2 runs (8 atoms, 60 k-points): 11 s (bands at 15 k-points) and 21 s (bands at 108 k-points) on 4 vCPUs (AMD EPYC).", "r²SCAN+SOC single point with band energies (8 atoms, 36 k-points, bands at 9 k-points): 22 s on 4 vCPUs (AMD EPYC).", "Together these used 8.7 vCPU-minutes."]}}